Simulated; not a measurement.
{"formula": "Be3Al2Si6O18", "space_group": "P6/mcc", "property": "the elastic constants, and the bulk, shear and Young's moduli, in a hybrid", "method": {"name": "small strains in a hybrid, starting from the crystal as relaxed in HSEsol", "program": "dft", "run_in": "HSEsol", "as_run": ["The DFT code strained the relaxed crystal in HSEsol. Its stresses are corrected for a coarse k-mesh by runs of r²SCAN."], "in_general": "The crystal is strained slightly along each independent direction, in the hybrid that relaxed it and its own magnetic order. Each cell's atoms are relaxed on a coarse k-mesh, and r²SCAN's change of stress on a fine one corrects for that, except in a magnetic or correlated insulator, or where a strain nearly closes r²SCAN's gap. The moduli are Hill's means at 0 K. The DFT code relaxes the crystal and each strained cell's atoms, and gives the stresses. Our own scripts combine them and fit the constants."}, "notes": ["The DFT code strained the relaxed crystal in HSEsol. Its stresses are corrected for a coarse k-mesh by runs of r²SCAN."], "values": {"bulk_modulus_in_GPa": 191, "shear_modulus_in_GPa": 79, "Young's_modulus_in_GPa": 208}, "structure": {"cell": {"a": 9.168, "c": 9.176}, "sites": [["Be", "6f", 0.5, 0, 0.25], ["Al", "4c", "1/3", "2/3", 0.25], ["Si", "12l", 0.1158, 0.3885, 0], ["O", "12l", 0.0739, 0.763, 0], ["O", "24m", 0.1454, 0.4995, 0.1455]], "relaxed_in": "HSEsol", "starting_structure": "a measured one from the Crystallography Open Database"}, "notes_on_the_results": {"notes": ["Elastic constants in GPa (atoms relaxed under strains of about 1%, x along a and y in the plane of a and b): C₁₁ = 317, C₁₂ = 138, C₁₃ = 129, C₃₃ = 296, C₄₄ = 65.8.", "A polycrystal, by Hill's mean: bulk modulus 191 GPa, shear modulus 79.0 GPa, Young's modulus 208 GPa, Poisson's ratio 0.32.", "Held at the hybrid's lattice and not its own, and with its atoms relaxed, r²SCAN gives a bulk modulus of 196 GPa and a shear modulus of 78.9 GPa."]}, "run_times": {"this_calculation": ["r²SCAN relaxation in a fixed cell for the elastic constants, 5 runs (58 atoms, 4×4×4 k-mesh): from 46 s (6 steps) to 2.5 min (7 steps) on 16 vCPUs (AMD EPYC), summing to 7.6 min.", "HSEsol relaxation in a fixed cell for the elastic constants, 2 runs (58 atoms, 2×2×2 k-mesh, 3 steps): 2.5 min each on 16 vCPUs (AMD EPYC).", "HSEsol relaxation in a fixed cell for the elastic constants, 2 runs (58 atoms, 2×2×2 k-mesh): 4.9 min (4 steps) and 5.8 min (5 steps) on 32 vCPUs.", "r²SCAN single point for the elastic constants, 4 runs (58 atoms, 2×2×2 k-mesh): 9 to 16 s each on 4 vCPUs (AMD EPYC), summing to 50 s.", "r²SCAN single point for the elastic constants, 4 runs (58 atoms, 4×4×4 k-mesh): 6 to 32 s each on 16 vCPUs, summing to 59 s.", "Together these used 9.4 vCPU-hours."]}}